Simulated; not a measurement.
{"formula": "In7Br9", "space_group": "Pa-3", "property": "spin–orbit splittings at the band edges", "method": {"name": "r²SCAN with spin–orbit coupling", "program": "dft", "known_error": "In our tests on 11 semiconductors with no atom heavier than tellurium, r²SCAN's split-off energies were typically 5% under the measured ones (in Carrier and Wei, arXiv:cond-mat/0403409), while its gaps are usually too narrow, and its spin splittings have had only one test against measurement (Sakano et al., arXiv:1205.3005)."}, "notes": ["The bands, and so the gap, were made self-consistent with spin–orbit coupling, with no atom moved.", "The crystal has an inversion, which with time reversal keeps every level twofold, so no band's spins are split.", "The remaining notes are on the crystal's structure and ground state.", "The gap of a halide in r²SCAN+rVV10 is typically 25 to 35% too narrow, by our tests."], "structure": {"cell": {"a": 12.559}, "sites": [["In", "4a", 0, 0, 0], ["In", "24d", 0.0699, 0.1746, 0.6822], ["Br", "4b", 0.5, 0.5, 0.5], ["Br", "8c", 0.3295, 0.3295, 0.3295], ["Br", "24d", 0.0475, 0.5531, 0.2978]], "relaxed_in": "r²SCAN+rVV10", "starting_structure": "a calculated one from the Materials Project"}, "values": {"r²SCAN_gap_without_the_coupling_eV": 1.62, "r²SCAN_gap_with_the_coupling_eV": 1.6, "valence_top_at": "Γ", "conduction_bottom_at": "Γ", "valence_spin_splitting_meV": 0, "valence_spin_splitting_coefficient_α_eV_Å": 0, "conduction_spin_splitting_meV": 0, "conduction_spin_splitting_coefficient_α_eV_Å": 0}, "ground_state": {"method": "r²SCAN+rVV10", "program": "dft", "energy_above_hull_meV_per_atom": 0, "magnetic_order": "none"}, "notes_on_the_results": {"notes": ["Without the coupling, neither edge is a threefold level that lies clear of the other bands, so no split-off energy is given."]}, "run_times": {"this_property": ["r²SCAN single point, 2 runs (64 atoms): 7 s (2×2×2 k-mesh) and 8 s (3×3×3 k-mesh) on 16 vCPUs (AMD EPYC).", "r²SCAN single point with band energies, 2 runs (64 atoms, 2×2×2 k-mesh): 11 s (bands at 2 k-points) and 26 s (bands at 6 k-points) on 16 vCPUs.", "r²SCAN+SOC single point with band energies (64 atoms, 2×2×2 k-mesh, with a search for the band edges over many further k-points): 70 s on 16 vCPUs (AMD EPYC).", "Together these used 33 vCPU-minutes."]}}